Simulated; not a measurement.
{"formula": "CuMnIn4S8", "space_group": "R3m", "property": "lattice thermal conductivity", "of": {"temperature_K": 600}, "method": {"name": "the phonons' Boltzmann equation with three-phonon, four-phonon and isotope scattering but none by electrons or spins, and wave-like tunnelling between branches, on forces from r²SCAN", "program": "The DFT code, phono3py 4.13 and FourPhonon 1.3, with our own scripts for the force constants", "known_error": "In our test on six metals, against the lattice's part in published calculations that have the electrons' scattering, three came within 15% and three were about 2 to 4 times too high, and four carbides and nitrides that we checked for their high values were 4 to 9 times too high."}, "notes": ["The crystal is taken as perfectly ordered, and any mixing of its elements on one kind of site, as in a solid solution, would usually lower the conductivity, and greatly if their masses differ widely.", "The conductivity is a mean over directions, for the perfect lattice as it is at 0 K, whether or not that survives to this temperature.", "The force constants were fitted to the forces in 100 randomly displaced supercells, without the long-range forces of Born charges, which need a gap.", "The forces are those of the ferromagnetic state that was calculated, at 0 K. Heat that the spins carry is left out, and so is their scattering of phonons. That scattering would lower the lattice's part, above all where the spins are disordered.", "In r²SCAN the crystal has no gap, or one of under 0.1 eV. Heat that electrons carry, which is most of a good metal's, is left out, and so is their scattering of phonons. In our test, InAs, InSb and black phosphorus, whose calculated gaps are under 0.1 eV, came within 13% of their measured conductivities. Cu, TiC and θ-TaN came within 15% of the lattice's part in published calculations that have that scattering, but W was 4 times as high. Al was about 2 to 3.5 times as high as published even without it. TiN, HfN, TaC and NbC, which were checked for their high values, were 4 to 9 times as high as published lattice parts.", "The strongest bonds set the cubic forces' share, which says little of a loosely held atom.", "The carriers' medians are weighted by the heat that each mode carries, and that of the free path needn't be the product of the other two. These medians follow whichever modes still carry the heat, so more scattering can raise them.", "Branches are counted from the lowest at each wavevector.", "The phonons' mesh has 729 wavevectors, and a listed mode's share of the heat is that of all its equivalent wavevectors together. The modes nearest Γ also stand for the longer waves that the mesh misses, so their shares, and those of the lowest frequencies, depend on the mesh.", "Tunnelling between branches is in the conductivity, and is left out of the shares of the heat and of the medians.", "An element's sites are numbered in the order in which the structure lists them.", "The heat capacity and the diffusivity too are the vibrations' alone.", "The supercells' electrons are smeared by 0.2 eV, which weakens any anomaly that comes from the Fermi surface.", "Wavevectors q are in the reciprocal axes of the conventional cell.", "The remaining notes are on the crystal's structure and ground state.", "Without a U, r²SCAN can turn an insulating sulfide or selenide with moments into a metal, as r²SCAN did GaV₄S₈ in our tests, though most such metals had no gap in HSE06 either.", "r²SCAN can give a metal moments that are too large, or that the real one lacks, and can choose the wrong order."], "caution": "Some of these results are doubtful; see the notes after them.", "structure": {"cell": {"a": 7.524, "c": 18.283}, "sites": [["Cu", "3a", 0, 0, 0], ["Mn", "3a", 0, 0, 0.371], ["In", "3a", 0, 0, 0.755], ["In", "9b", 0.1599, 0.8401, 0.2124], ["S", "3a", 0, 0, 0.1291], ["S", "3a", 0, 0, 0.619], ["S", "9b", 0.1511, 0.8489, 0.4597], ["S", "9b", 0.1724, 0.8276, 0.9636]], "relaxed_in": "r²SCAN", "starting_structure": "a calculated one from the Alexandria database"}, "values": {"conductivity_W_per_m_K": 1.7, "conductivity_by_axis_W_per_m_K": {"a": 1.8, "b": 1.8, "c": 1.6}, "isotopically_pure_conductivity_W_per_m_K": 1.7, "conductivity_in_100_nm_grains_W_per_m_K": 1.3, "conductivity_by_axis_within_one_100_nm_grain_W_per_m_K": {"a": 1.3, "b": 1.3, "c": 1.3}, "frequency_below_which_heat_is_carried_in_100_nm_grains_cm-1": {"50%": 43, "90%": 116}, "percent_of_heat_by_the_lowest_three_branches_in_100_nm_grains": 72, "lattice_thermal_diffusivity_mm2_per_s": 0.9, "isochoric_heat_capacity_MJ_per_m3_K": 1.9, "heat_carriers": {"median_free_path_nm": 31, "median_speed_km_per_s": 2.5, "median_lifetime_ps": 9.9, "percent_of_heat_capacity_that_carries_half_the_heat": 0.42}, "frequency_below_which_heat_is_carried_cm-1": {"50%": 36, "90%": 95}, "percent_of_heat_by_frequency_cm-1": {"0 to 20": 15, "20 to 40": 40, "40 to 60": 25, "60 to 80": 7, "80 to 100": 3, "100 to 120": 3, "120 to 140": 1, "140 to 160": 1, "over 160": 4}, "percent_of_heat_by_branch": {"1": 26, "2": 36, "3": 19, "4": 4, "5": 1, "6": 4, "7 to 42": 12}, "modes_that_carry_the_most_heat": [{"branch": 3, "at": "q = (1/9, 0, 0)", "equivalent_wavevectors": 6, "frequency_cm-1": 30, "speed_km_per_s": 5.2, "lifetime_ps": 21, "percent_of_heat": 7.7}, {"branch": 2, "at": "q = (1/9, 0, 0)", "equivalent_wavevectors": 6, "frequency_cm-1": 15, "speed_km_per_s": 2.7, "lifetime_ps": 67, "percent_of_heat": 6.8}, {"branch": 1, "at": "q = (1/9, 0, 0)", "equivalent_wavevectors": 6, "frequency_cm-1": 12, "speed_km_per_s": 2.3, "lifetime_ps": 57, "percent_of_heat": 4.2}, {"branch": 2, "at": "q = (1/9, 0, 1/3)", "equivalent_wavevectors": 6, "frequency_cm-1": 24, "speed_km_per_s": 2.9, "lifetime_ps": 29, "percent_of_heat": 3.2}, {"branch": 1, "at": "q = (0, 1/9, 1/3)", "equivalent_wavevectors": 6, "frequency_cm-1": 23, "speed_km_per_s": 3.0, "lifetime_ps": 27, "percent_of_heat": 3.0}, {"branch": 2, "at": "q = (0, 1/9, 1/3)", "equivalent_wavevectors": 6, "frequency_cm-1": 23, "speed_km_per_s": 2.6, "lifetime_ps": 33, "percent_of_heat": 3.0}, {"branch": 3, "at": "q = (1/9, 0, 1/3)", "equivalent_wavevectors": 6, "frequency_cm-1": 42, "speed_km_per_s": 4.7, "lifetime_ps": 9.9, "percent_of_heat": 2.9}, {"branch": 3, "at": "q = (0, 0, 1/3)", "equivalent_wavevectors": 2, "frequency_cm-1": 31, "speed_km_per_s": 5.0, "lifetime_ps": 15, "percent_of_heat": 2.2}], "heat_capacity_weighted_anharmonic_linewidth_percent_of_frequency": 6.7, "cubic_forces_at_classical_thermal_displacements_percent_of_harmonic": 29, "four_phonon_percent_of_heat_carrying_phonons_scattering": 14, "tunnelling_percent_of_conductivity": 18}, "ground_state": {"method": "r²SCAN", "program": "dft", "energy_above_hull_meV_per_atom": 24, "magnetic_order": "ferromagnetic"}, "notes_on_the_results": {"notes": ["The conductivity would be 14% higher without four-phonon scattering, and unchanged in the relaxation-time approximation.", "Our own correction for the longest sound waves, which phono3py's mesh samples poorly, gives 13% of the conductivity.", "The grains' walls are taken to scatter every phonon. The conductivity in grains includes 0.31 W/(m K) of tunnelling, which was calculated again with the walls' scattering added to the modes' widths. The values by axis within one grain include tunnelling.", "Tunnelling isn't calculated again for the mean values without four-phonon scattering and with one isotope of each element, but is held at 0.31 W/(m K).", "By the fitted force constants, the lowest optical mode at Γ is 53 cm⁻¹, moving the atoms mostly perpendicular to c, with 88% of its kinetic energy on In (88% on In2) and 12% on S; and the lowest mode of the waves that double the cell, at q = (0, 0, 3/2), is 41 cm⁻¹, moving the atoms mostly perpendicular to c, with 71% of its kinetic energy on In (61% on In2 and 10% on In1) and 23% on S. A mode can be low because its atoms are heavy, so these shares needn't show which atom is held most loosely.", "At 600 K its phonons are strongly damped. Heat then also shifts their frequencies, which is left out, and can change the value by a third or more.", "A separate calculation of its harmonic spectrum, by frozen waves, found no imaginary mode at its own wavevectors.", "The remaining notes are on the crystal's structure and ground state.", "The Mn ions lie on a symmetry axis and, by a rough count from the net moment, may have their d level partly filled. Uniform strains that split it led to no clearly lower state, but no run started from a Jahn–Teller distortion that alternates from ion to ion. So r²SCAN could have missed a gap that needs such a distortion, or an order of the orbitals or charges.", "The ground state's Fermi level lies about 0.2 eV below a gap of about 0.4 eV, with 1 hole between them for every 14 atoms."]}, "run_times": {"this_property": ["Drawing of randomly displaced supercells: 2 s on 4 vCPUs (AMD EPYC).", "r²SCAN single point, 104 runs (spin-polarised): from 37 s (42 atoms, 24 k-points) to 3.2 min (70 atoms, 40 k-points) on 16 vCPUs, summing to 2.1 h.", "phono3py and FourPhonon, phonon Boltzmann transport with three-phonon scattering and randomly sampled four-phonon processes, after a fit of force constants to given forces (14 atoms, 729 three-phonon q-points): 5.5 min on 16 vCPUs (AMD EPYC).", "Together these used 36 vCPU-hours."]}}